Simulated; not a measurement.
{"formula": "YHfCo2", "space_group": "P4/mmm", "property": "orbital make-up of the electronic states", "method": {"name": "r²SCAN, with Löwdin's projections of the states", "program": "our DFT code", "known_error": "In our tests on 61 crystals, our DFT code and VASP agreed within 0.05 eV on a centre and 1 point on a share nine times in ten, but another choice of orbitals often changes a share by 10 to 60% of itself, and typically moves a centre by 0.1 eV, or by 0.3 for an early metal's d and 0.7 for a metal's p."}, "notes": ["Our DFT code projects the states on free atoms' orbitals, made orthogonal by Löwdin's method, and our own script averages over energy, so counts and shares are approximate.", "A shell's centre is the mean energy of the middle 80% of its filled states, over all its element's atoms, and its marks are the means around their 10% and 90% points. Its count includes its share of the bonds, so a formally empty shell has one too.", "Energies are from the Fermi level, and states are counted down to −12 eV, or −17 for Y 4d and Hf 5d. A shell may have gaps between its marks, so its centre is a mean and needn't be a level. Weight in a distant band can pull a mark far out, and the centre too.", "Densities of states are of both spins, and are converged to about 5%, except beside narrow peaks and in dips. Those at the Fermi level are averaged over about 0.1 eV, so beside a steep edge they take in its tail.", "The rest of the states lies in shells that aren't named, such as most elements' outer s, or in no orbital, as between the atoms. Most metals' empty p shells aren't projected on, so their neighbours' counts and shares take in part of that weight.", "The d shell of Y is wide enough to take in part of the neighbours' states, so its weight in the filled states and at the Fermi level can be too high.", "These states are calculated without spin–orbit coupling, which would split Hf 5d.", "The remaining notes are on the crystal's structure and ground state.", "r²SCAN puts the magnetic metals Cr, Fe and Co too low in energy beside many of their compounds, so one that has been made can seem unstable, most of all where that element is among its competing phases.", "r²SCAN can give a metal moments that are too large, or that the real one lacks, and can choose the wrong order."], "caution": "The crystal's structure or ground state is in some doubt; see the notes after the results.", "values": {"filled_shells": {"Y 4d": {"electrons_per_atom": 2.3, "centre_eV": -1.94, "lower_mark_eV": -3.8, "upper_mark_eV": -0.6}, "Hf 5d": {"electrons_per_atom": 3.1, "centre_eV": -2.35, "lower_mark_eV": -4.0, "upper_mark_eV": -0.7}, "Co 3d": {"electrons_per_atom": 7.8, "centre_eV": -1.98, "lower_mark_eV": -3.2, "upper_mark_eV": -1.0}}, "states_at_the_fermi_level_per_eV_per_atom": 0.42, "mean_states_per_eV_per_atom_in_ranges_from_the_fermi_level": {"−1.5 to 0 eV": 1.17, "−0.3 to 0 eV": 0.44, "0 to 0.3 eV": 0.43, "0 to 1.5 eV": 0.73}, "shares_at_the_fermi_level_percent": {"Hf 5d": 25, "Y 4d": 24, "Co 3d": 22, "the rest": 29}, "states_at_the_fermi_level_per_eV_per_atom_of_its_element": {"Y 4d": 0.4, "Hf 5d": 0.41, "Co 3d": 0.19}}, "structure": {"cell": {"a": 3.246, "c": 6.622}, "sites": [["Y", "1a", 0, 0, 0], ["Hf", "1b", 0, 0, 0.5], ["Co", "2h", 0.5, 0.5, 0.2799]], "relaxed_in": "r²SCAN", "starting_structure": "a calculated one from the Alexandria database"}, "ground_state": {"method": "r²SCAN", "program": "our DFT code", "energy_above_hull_meV_per_atom": 11, "magnetic_order": "ferromagnetic", "kind_of_order_is_decided_in_this_method": false}, "notes_on_the_results": {"notes": ["Within 1.5 eV of the Fermi level the density of states, per eV and atom and averaged over about 0.1 eV, is highest (2.08) at −1.10 eV. Within 1.5 eV of the Fermi level it is lowest (0.30) at +0.70 eV.", "The remaining notes are on the crystal's structure and ground state.", "The magnetic order is undecided, since the lowest states are too close to rank with confidence."]}, "run_times": {"this_property": ["Our DFT code, r²SCAN single point with density of states (4 atoms, 726 k-points, 4,000-point k-mesh for the density of states, spin-polarised): 60 s on 4 vCPUs (AMD EPYC)."]}}